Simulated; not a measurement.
{"formula": "NaUCl5", "space_group": "C2/c", "property": "refractive index and optical absorption", "method": {"name": "r²SCAN+U by independent particles, moved to HSE06's gap, without excitons, local fields, phonons or spin–orbit coupling", "program": "dft", "known_error": "We have no test on magnets, and in our tests on 54 other crystals with direct gaps over 1.2 eV, it missed the refractive index measured below the gap by 3% on average."}, "notes": ["In a magnet one shift for all transitions is crude, and those within an ion's own shell, which colour many such crystals, are missing. With uranium, spin–orbit coupling could lower the edge by anything from almost nothing to about 1.2 eV, and no value from this spectrum is corrected for that. If p, d or f levels of uranium form a band edge, spin–orbit coupling mixes them, which can brighten a weak or forbidden transition, though not one that parity forbids, and can shrink the spread between polarisations. r²SCAN+U misplaces the f levels of uranium, so the transitions from or to them are unreliable.", "Spin–orbit coupling, which is left out, splits a partly filled f shell, and may change the gap and this spectrum markedly.", "The onsets share the error of HSE06's gap. We have no test on such magnets, and in our tests on four magnetic dioxides of actinides HSE06 missed the measured gap by 0.3 eV on average.", "Coordinates of k are in the reciprocal axes of the conventional cell.", "The remaining notes are on the crystal's structure and ground state.", "The ground state's moments on uranium are the spins alone, without the orbital moments that spin–orbit coupling brings. The real moments on uranium, and their order, may be quite different, or they may vanish.", "In our tests on UO₂, CeO₂ and CeF₃, the gap in r²SCAN+U was about 1 to 3 eV too narrow (against the measured gaps in Chen and Kaltsoyannis, J. Phys. Chem. C 126, 11426, 2022; Lukens et al., Chemical Science, 2023; and Itoh et al., Journal of Luminescence, 2009).", "With spin–orbit coupling a gap in r²SCAN+U is usually too narrow, so it needn't be nearer the real one than the gap without.", "r²SCAN+U can choose the wrong magnetic order, or give one to a crystal that really has none."], "caution": "Some of these results are doubtful; see the notes after them.", "structure": {"cell": {"a": 11.656, "b": 8.191, "c": 10.392, "beta": 116.49}, "sites": [["Na", "4e", 0, 0.475, 0.25], ["U", "4a", 0, 0, 0], ["Cl", "4e", 0, 0.115, 0.25], ["Cl", "8f", 0.0624, 0.296, 0.9681], ["Cl", "8f", 0.2377, 0.0793, 0.643]], "relaxed_in": "r²SCAN+U (U = 1 eV on uranium)", "starting_structure": "a calculated one from the Alexandria database"}, "values": {"refractive_index_at_long_wavelengths": 1.68, "electronic_permittivity": 2.84, "refractive_index_at_589_nm": 1.71, "refractive_index_at_589_nm_by_polarisation": {"at 5° from c": 1.67, "along b": 1.73, "nearly perpendicular to the bc plane": 1.74}, "birefringence_at_long_wavelengths": 0.068, "birefringence_at_589_nm": 0.075, "abbe_number": 31, "onset_of_direct_absorption_at_1_per_μm_eV": 4.5, "onset_above_band_gap_eV": 1.15, "onset_of_direct_absorption_at_10_per_μm_eV": 4.82, "direct_absorption_at_589_nm_per_μm": 0, "efficiency_of_an_ideal_solar_cell_0.5_μm_thick_by_direct_absorption_percent": 0.2}, "ground_state": {"method": "r²SCAN+U", "program": "dft", "energy_above_hull_meV_per_atom": 38, "magnetic_order": "antiferromagnetic", "kind_of_order_is_decided_in_this_method": false}, "notes_on_the_results": {"notes": ["Every transition is moved up by 1.40 eV, which makes the least direct gap 3.35 eV, as in HSE06. That is also its band gap.", "The transition across r²SCAN+U's least direct gap, at the zone-boundary point k = (0, 0, 0.5), is forbidden or nearly so: its Kane energy 2|p|²/m is under 0.01 eV. No transition at that point up to 3.0 eV higher has a mean Kane energy of 1 eV.", "Direct absorption that is under 1 per μm, but can still matter in a thick piece, begins at the least direct gap of 3.35 eV.", "Some polarisation reaches 1 per μm at 3.77 eV, but from 3.82 to 4.47 eV none does, and only at 4.54 eV do they all. The first polarisation lies along b and the last along b, 0° apart. In between, the strongest absorption falls back to 0.00 per μm, at 4.01 eV.", "Up to 10 eV, the mean ε₂, smoothed by 0.1 eV, has peaks of 1.1 at 4.9 eV, 1.9 at 6.3 eV and 3.4 at 8.0 eV.", "A weaker band lies below the main absorption, and the onset at 1 per μm may be either's.", "The remaining notes are on the crystal's structure and ground state.", "The magnetic order is undecided, since the lowest states are too close to rank with confidence.", "The gap depends on the order: in r²SCAN+U and on the same k-points, another state, with a net moment of 2.0 μB per formula unit, has a gap that is 0.14 eV narrower."]}, "run_times": {"this_property": ["HSE06 single point with band energies, 2 runs (14 atoms, 18 k-points, spin-polarised): 25 min (bands at 4 k-points) and 41 min (bands at 6 k-points) on 16 vCPUs (Intel Xeon).", "PBEsol+U single point, 2 runs (14 atoms, 9 k-points, spin-polarised): 11 s to 2.8 min each on 4 vCPUs (Intel Xeon).", "PBEsol+U search for the lowest filling of the orbitals (14 atoms, 9 k-points, spin-polarised, light settings): 3.7 min on 4 vCPUs (Intel Xeon).", "r²SCAN+U single point with independent-particle optics, 2 runs (14 atoms, 96 k-points, spin-polarised): 4.0 min (1 k-point for the optics, 52 empty bands) and 22 min (102 empty bands, k·p interpolation between the k-points) on 16 vCPUs (Intel Xeon).", "Together these used 25 vCPU-hours."]}}